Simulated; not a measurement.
{"formula": "CmTeF", "space_group": "P4/nmm", "property": "relaxed structure and formation energy", "method": {"name": "r²SCAN", "program": "dft", "known_error": "On compounds of Pa to Cm in our tests, with or without rVV10, it missed over 50 measured formation enthalpies by 0.07 to 0.08 eV per atom and 147 volumes by 2.2% on average."}, "notes": ["DFT took every step of the relaxation. No distortion of lower symmetry was looked for, except any that an order of spins or orbitals brings, so the crystal may be unstable against one.", "The values with spin–orbit coupling rest on a further run, with no atom moved and the spins started along c. All the others leave it out. With Pa to Cm we haven't tested the coupling's effect on the formation energy against measurement, and it can differ much between functionals and between programs.", "The hull is built from a list of measured and predicted phases of these elements, in the same method. Most of those were relaxed by a learned potential and then loosely by DFT, which in a few left the potential's cell as it was.", "In our tests the cohesive energies of Th to Cm missed by up to 1 eV per atom.", "The density takes Cm's mass number as 247.", "Our list of phases has no other structure of this formula, so none was compared.", "Nearly all the compounds of Cm from which the hull is built are copies of like elements' compounds, so a missing competing phase is likelier than usual.", "Curium has no stable isotope, so this crystal is radioactive.", "Its gap is called direct or indirect in the zone of the magnetic cell, which is twice as large as the crystal's primitive cell and folds its bands.", "With spin–orbit coupling a gap in r²SCAN is usually too narrow, so it needn't be nearer the real one than the gap without.", "r²SCAN can choose the wrong magnetic order, or give one to a crystal that really has none."], "structure": {"origin_choice": 2, "cell": {"a": 4.175, "c": 7.591}, "sites": [["Cm", "2c", 0.25, 0.25, 0.1989], ["Te", "2c", 0.25, 0.25, 0.6461], ["F", "2a", 0.75, 0.25, 0]], "relaxed_in": "r²SCAN", "before_relaxation": {"source": "a guess, made by putting other elements into another crystal's structure, with its cell estimated from like compounds, by learned potentials and a fit to DFT's volumes", "space_group": "P4/nmm", "origin_choice": 2, "cell": {"a": 4.199, "c": 7.502}, "sites": [["Cm", "2c", 0.25, 0.25, 0.1972], ["Te", "2c", 0.25, 0.25, 0.6405], ["F", "2a", 0.75, 0.25, 0]]}}, "values": {"formation_energy_eV_per_atom": -2.718, "energy_above_hull_meV_per_atom": 48, "cohesive_energy_eV_per_atom": 5.03, "band_gap_eV": 1.04, "gap_is_direct": true, "least_direct_gap_eV": 1.04, "density_g_per_cm3": 9.88, "volume_Å3_per_atom": 22.05, "magnetic_order": "antiferromagnetic", "kind_of_order_is_decided_in_this_method": true, "net_moment_μB_per_formula_unit": 0.0, "formation_energy_with_spin_orbit_eV_per_atom": -2.683, "band_gap_with_spin_orbit_eV": 0.77, "dimensions_of_bonding": 3, "is_polar": false, "nearest_neighbours_Å": {"Cm–F": 2.58, "Cm–Te": 3.18}, "neighbours": {"Cm": "4 F at 2.58 Å and 5 Te (4 at 3.18 and 1 at 3.39 Å)", "Te": "5 Cm (4 at 3.18 and 1 at 3.39 Å)", "F": "4 Cm at 2.58 Å"}, "lowest_mixture_of_other_formulas": [{"formula": "Cm2Te3", "space_group": "Fddd", "share_of_atoms": 0.556, "formation_energy_eV_per_atom": -1.564, "structure_is_by_analogy": true}, {"formula": "CmF3", "space_group": "Pnma", "share_of_atoms": 0.444, "formation_energy_eV_per_atom": -4.27, "structure_is_by_analogy": true}], "energy_above_that_mixture_meV_per_atom": 48}, "notes_on_the_results": {"notes": ["Through its 5 Te and 4 F, Cm shares faces with 4 Cm, edges with 8 Cm, and corners with 4 Cm.", "The formation energy is relative to antiferromagnetic distorted double hcp Cm, trigonal Te and F₂ molecules.", "The relaxed crystal is itself among the listed phases, one built by analogy with a form of SmSF.", "At its size, the gap in r²SCAN is typically 20 to 40% too narrow, by our tests, and can be under half the real one."]}, "run_times": {"relaxation_and_ground_state": ["r²SCAN single point, 12 runs (spin-polarised): from 13 s (6 atoms, 108 k-points, light settings) to 92 s (6 atoms, 512 k-points) on 4 vCPUs (Intel Xeon), summing to 7.2 min.", "r²SCAN single point (12 atoms, 192 k-points, spin-polarised): 38 s on 16 vCPUs (Intel Xeon).", "r²SCAN relaxation (6 atoms, 128 k-points, spin-polarised, 6 steps): 89 s on 4 vCPUs (Intel Xeon).", "r²SCAN single point with band energies, 4 runs (12 atoms, 192 k-points, spin-polarised): from 32 s (bands at 21 k-points) to 59 s (bands at 79 k-points) on 16 vCPUs (Intel Xeon), summing to 2.8 min.", "r²SCAN single point with band energies (12 atoms, 24 k-points, bands at 11 k-points, spin-polarised): 40 s on 4 vCPUs (Intel Xeon).", "r²SCAN+SOC single point with band energies, 2 runs (12 atoms, 24 k-points): 2.2 min (bands at 11 k-points) and 13 min (with a search for the band edges over many further k-points) on 16 vCPUs (Intel Xeon).", "Together these used 5.7 vCPU-hours."]}}